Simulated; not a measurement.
{"formula": "Zn4SeS3", "space_group": "P-43m", "property": "doping limits", "method": {"name": "r²SCAN supercells of the charged native defects, at one k-point, corrected for their size, and set against HSE06's band edges, with the energies of some that come near setting a limit from a larger supercell of 96 atoms", "program": "VASP 6.6.1, with our DFT code for the band edges and the permittivity, and pydefect 0.10.1 for the correction", "known_error": "Where two crystals' limits differed by 0.75 eV or more, the one with the lower value had reached the higher measured carrier density in 26 of 26 p-type pairs, mostly against three oxides, and 36 of 47 n-type ones, and in wide gaps the limits can be too hopeful by 0.7 eV or more."}, "notes": ["The limits are from vacancies of Zn, Se and S; interstitial Zn, Se and S; the antisites S on Zn, Se on Zn, Zn on S and Zn on Se. Net charges are in brackets, with any spin. With its electrons paired, each is taken at its usual charges, or, if it has none, at growing charges of both signs, up to one that is too great for it, and beyond 4 only as far as its ions' full charges lead. Unpaired electrons are tried where one of those states has a level for them. A listed state needn't be the defect's stable one anywhere in the gap, and at a high charge may include carriers that the host traps beside it. The supercell has 48 atoms, and its images lie 9.5 Å apart. There, at one mean-value k-point, away from Γ, VASP relaxed 64 defect structures with PBEsol, and then, with r²SCAN, each defect's best at each charge that it held. A relaxation stops, often at its first step in the second functional, once it is predicted to gain under 4 meV more in the first or 8 meV in the second, and that gain is counted. One that runs out of steps may have up to 50 meV left. The size correction (after Kumagai and Oba) uses a static permittivity of 8.8.", "A limit is the Fermi level at which the first of these native defects costs nothing, and says nothing of whether a dopant dissolves or is shallow.", "The remaining notes are on the crystal's structure and ground state.", "The gap in r²SCAN is typically 20 to 30% too narrow, by our tests."], "caution": "Some of these results are doubtful; see the notes after them.", "values": {"host_band_gap_eV": 3.03, "p_type_limit_above_valence_band_eV": -0.29, "n_type_limit_below_conduction_band_eV": 0.02, "growth_for_these_limits": "the best for each doping"}, "structure": {"cell": {"a": 5.459}, "sites": [["Zn", "4e", 0.2563, 0.2563, 0.2563], ["Se", "1a", 0, 0, 0], ["S", "3c", 0, 0.5, 0.5]], "relaxed_in": "r²SCAN", "starting_structure": "an ordered model of a disordered alloy, made by putting other elements into a structure from the Materials Project or the Crystallography Open Database and relaxing it with the learned potential PET-OMat"}, "ground_state": {"method": "r²SCAN", "program": "our DFT code", "energy_above_hull_meV_per_atom": 8, "magnetic_order": "none"}, "notes_on_the_results": {"notes": ["Aligned by the mean electrostatic potential, HSE06's valence-band top lies 0.42 eV below r²SCAN's, and its conduction-band bottom 0.21 eV above r²SCAN's, whose gap is 2.40 eV with the supercell's settings. The chemical potentials are bounded by the crystal's competing phases, calculated in our DFT code with r²SCAN at 0 K. Any lower form of its own formula is ignored. These energies put the crystal 8 meV per atom above its competing phases of other formulas, which is within the functional's error, so it is taken as level with them, which narrows the chemical potentials' range or fixes them.", "With r²SCAN, VASP also relaxed the defects that come within 0.2 eV of setting a limit in a larger supercell, of 96 atoms whose images lie 13.4 Å apart, and corrected them likewise. That changed their energies by −0.04 eV for interstitial Zn (2+), −0.02 eV for the S vacancy (2+), −0.03 eV for the Se vacancy (2+) and −0.06 eV for the Zn vacancy (2−). The results include those changes, while the structures and the other defects' energies are the first cell's. The first cell alone gave a p-type limit of −0.31 eV and an n-type limit of 0.00 eV. In our tests, doubling the cell once more moved such defects' pinning levels by 0.03 eV on average, either way, and by 0.16 at most.", "p-type limit: −0.29 eV, counted from the valence-band top into the gap, and so inside the band. Only with the Fermi level there would interstitial Zn (2+) cost nothing. In a gap this wide, the error in that edge leaves it open whether p-type doping is hindered. This is with chemical potentials, counted from the elements at 0 K, of −1.70 eV for Zn, 0.00 eV for Se and −0.26 eV for S, in equilibrium with elemental Se, solid ZnS from the Materials Project and solid ZnSe from the Materials Project.", "In that growth, with the Fermi level at the valence-band top, the formation energies, in the order in which the donors would pin it, are 0.59 eV for interstitial Zn (2+), 0.65 eV for the S vacancy (2+), 0.89 eV for the Se vacancy (2+), 1.12 eV for Se on Zn (2+), 3.13 eV for Zn on S (4+), 3.45 eV for Zn on Se (4+), 2.93 eV for S on Zn (3+, spin 1/2), 2.07 eV for S on Zn (2+), 3.23 eV for Zn on S (3+, spin 1/2), 3.45 eV for Zn on Se (3+, spin 1/2), 1.46 eV for Se on Zn (+, spin 1/2), 3.05 eV for Zn on S (2+), 3.27 eV for Zn on Se (2+), 2.18 eV for S on Zn (+, spin 1/2), 2.71 eV for the S vacancy (+, spin 1/2), 2.79 eV for the Se vacancy (+, spin 1/2), 3.16 eV for interstitial Zn (+, spin 1/2), 4.43 eV for Zn on S (+, spin 1/2) and 4.78 eV for Zn on Se (+, spin 1/2). Where a defect costs more at a greater charge, by these energies it never takes that charge with the Fermi level in the gap. Interstitial Zn (2+) has 3 S at 2.34 Å and 1 Se at 2.42 Å.", "n-type limit: 0.02 eV, counted from the conduction-band bottom into the gap. With the Fermi level there, the Zn vacancy (2−) costs nothing. The mean of this limit and that from DD-RSH-CAM's edge is too near zero to tell whether n-type doping is hindered. This is with chemical potentials, counted from the elements at 0 K, of 0.00 eV for Zn, −1.70 eV for Se and −1.96 eV for S, in equilibrium with elemental Zn, solid ZnS from the Materials Project and solid ZnSe from the Materials Project.", "In that growth, with the Fermi level at the conduction-band bottom, the formation energies, in the order in which the acceptors would pin it, are −0.05 eV for the Zn vacancy (2−), 1.05 eV for the S vacancy (2−), 2.27 eV for the S vacancy (3−, spin 1/2), 1.54 eV for the Se vacancy (2−), 2.70 eV for the Se vacancy (3−, spin 1/2), 5.07 eV for Zn on S (4−), 5.16 eV for Zn on Se (4−), 3.88 eV for Zn on S (3−, spin 1/2), 2.64 eV for Zn on S (2−), 4.04 eV for Zn on Se (3−, spin 1/2), 2.89 eV for Zn on Se (2−), 1.61 eV for the S vacancy (−, spin 1/2), 3.62 eV for interstitial S (2−), 1.90 eV for the Se vacancy (−, spin 1/2), 1.98 eV for the Zn vacancy (−, spin 1/2), 4.34 eV for interstitial Se (2−), 2.26 eV for Zn on S (−, spin 1/2), 2.66 eV for Zn on Se (−, spin 1/2), 4.56 eV for interstitial Se (−, spin 1/2) and 4.70 eV for interstitial S (−, spin 1/2). Where a defect costs more at a greater charge, by these energies it never takes that charge with the Fermi level in the gap. Around the Zn vacancy (2−), its 3 nearest S (at first 2.34 Å away) move by under 0.05 Å on average, and its nearest Se (at first 2.42 Å away) moves about 0.2 Å inwards.", "HSE06 often falls short in a gap this wide. DD-RSH-CAM, a hybrid whose exact exchange follows the crystal's screening in r²SCAN, puts the band edges 3.7 eV apart, by our DFT code and without spin–orbit coupling. With its edges in place of HSE06's, the same defects would give a p-type limit of 0.11 eV and an n-type limit of 0.28 eV. In our tests on four oxides and nitrides, published n-type limits lay within about 0.2 eV of DD-RSH-CAM's, and three p-type ones between the two hybrids'.", "S on Zn (4+), Se on Zn (4+) and Se on Zn (3+) are left out, since each doesn't hold that charge here, and takes electrons from the valence band or from distant atoms. Whether a defect holds a charge was tested only in PBEsol or r²SCAN, so a state that is left out might be held with the Fermi level between r²SCAN's band edge and HSE06's. The p-type limit lies beyond r²SCAN's own band edge, so such a state could pin the Fermi level sooner. A hole or an electron in a wide orbital that is made of a band's own states is taken to move with that band's edge from r²SCAN to HSE06. The formation energies above include that change, which is 0.42 eV for S on Zn (3+, spin 1/2)."]}, "run_times": {"this_property": ["Our DFT code, r²SCAN single point (8 atoms, 54 k-points): 4 s on 4 vCPUs (AMD EPYC).", "Our DFT code, HSE06 single point with band energies (8 atoms, 54 k-points, bands at 1 k-point): 17 s on 16 vCPUs (AMD EPYC).", "Our DFT code, r²SCAN single point with band energies (8 atoms, 108 k-points, bands at 4 k-points): 7 s on 4 vCPUs (AMD EPYC).", "Our DFT code, r²SCAN DFPT Γ-point phonons, permittivity and Born charges with their ground state (8 atoms, 5×5×5 k-mesh, 5×5×5 k-mesh for the density and further k-points of its own for the field's response): 19 s on 16 vCPUs (AMD EPYC).", "pydefect, finite-size charge corrections, 107 runs: 1 to 3 s each on 4 vCPUs, summing to 3.6 min.", "Our DFT code, r²SCAN DFPT permittivity and Born charges with their ground state (8 atoms, 5×5×5 k-mesh, 5×5×5 k-mesh for the density and further k-points of its own for the field's response): 14 s on 4 vCPUs (AMD EPYC).", "Our DFT code, RPA@r²SCAN dielectric matrix at one q-point with its ground state (8 atoms, 4 k-points, 679 empty bands, 150 eV screening cutoff): 8 s on 16 vCPUs (AMD EPYC).", "Our DFT code, DD-RSH-CAM single point (8 atoms, 54 k-points): 15 s on 16 vCPUs (AMD EPYC).", "Our DFT code, DD-RSH-CAM's screened stand-in single point with band energies (8 atoms, 54 k-points, bands at 1 k-point): 21 s on 16 vCPUs (AMD EPYC).", "Its runs, timed or not, include those on the perfect crystal, and any on an element, but not those behind its hull of competing phases."]}}